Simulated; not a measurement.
{"series": "A film of tetragonal (P4mm) KNbO₃ (001), 17 cation planes thick, at the polar bulk's lattice, between VN(001) electrodes", "what_changes": "the film's endings", "about": "These values are gathered from the members' own records, and the series may have further members that aren't given here. A pair of members is compared in the methods that have both. The methods disagree on it if two put it in opposite orders, each by more than any stated margin, and it's otherwise too close to tell if one is within that margin. Signs are counted likewise. A percentage is null where the mean size is within the margin. Agreement between methods doesn't show that they're right.", "quantities": [{"quantity": "the upward polarisation in the film's middle, as a share of the bulk's at the same strain, after relaxing from the upward state", "methods_and_checks": ["Each is a shorted, periodic stack at 0 K, relaxed in r²SCAN+rVV10 in VASP from one domain, with interfaces that the learned potential PET-MAD proposed. The other methods are single points on that structure. The electrodes are strained onto the film, by amounts and in cells that can differ between members. An alloy is one ordered arrangement. A stack with an electrode of pure Fe, Co or Ni has collinear spin, and any other has no spin, even if it's magnetic. The barriers' changes on switching also miss our mark. Eight are a mean of 0.7 eV (130%) from measured ones, which is worse than guessing no change. SrRuO₃'s screening length on BaTiO₃ is 2.1 and 3.4 times two measured ones. An electrode twice as thick moved two stacks' changes by 0.05 eV (14 and 10%). Faces of nearly the same energy can have very different barriers, and the search can miss a lower one. Between HfO₂, Hf₀.₅Zr₀.₅O₂ and ZrO₂ on one electrode, beyond the usual shift between those films, 30% of the barriers differed by over 0.25 eV (14% of their mean), and the worst by 2.5 eV, which can reverse the change on switching. So such a difference may come from the face that was found, and not from the film or electrode."], "members": [{"member": "ending in KO", "note": "Polarised upwards: Its polar displacements reverse part of the way across, and point inwards on both sides, so its polarisation and field are only means over two opposed domains. It has doubts on a rough line-up. ", "r²SCAN+rVV10": 0.04}, {"member": "ending in NbO₂", "note": "It has doubts on the k-mesh. ", "r²SCAN+rVV10": 0.94}]}]}